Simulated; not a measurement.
{"formula": "K2PbO2", "space_group": "P-1", "property": "relaxed structure and formation energy", "method": {"name": "r²SCAN", "program": "dft", "known_error": "On oxides and halides in our tests, it missed measured formation enthalpies by 0.07 eV per atom and volumes by 1% on average. Its competing phases and elements may have used one too. Put on one zero, their energies agreed within 0.13 meV per atom in nine of ten, but about one magnetic run in fifty ended in another state."}, "notes": ["A learned potential took the relaxation's first steps, and DFT finished it. No distortion of lower symmetry was looked for, except any that an order of spins or orbitals brings, so the crystal may be unstable against one.", "The values with spin–orbit coupling rest on a further run, with no atom moved. All the others leave it out. In our tests on four compounds of Pb, formation energies lay 0.12 eV per atom below measured enthalpies on average without the coupling, and 0.03 below with it.", "The hull is built from a list of measured and predicted phases of these elements, in the same method. Most of those were relaxed by a learned potential and then loosely by DFT, which in a few left the potential's cell as it was.", "Without spin–orbit coupling, which lowers free atoms of Tl, Pb, Bi and Po, the cohesive energy is too high.", "A label such as K1 counts that element's sites, in the structure's order.", "The formation energy is relative to bcc K, fcc Pb and O₂ molecules.", "Our list of phases has no other structure of this formula, so none was compared.", "The gap in r²SCAN is typically 20 to 30% too narrow, by our tests."], "structure": {"cell": {"a": 7.316, "b": 7.525, "c": 9.96, "alpha": 84.86, "beta": 70.05, "gamma": 61.23}, "sites": [["K", "2i", 0.0669, 0.452, 0.1681], ["K", "2i", 0.0793, 0.9269, 0.1736], ["K", "2i", 0.2342, 0.2736, 0.4949], ["K", "2i", 0.3956, 0.568, 0.8617], ["Pb", "2i", 0.2975, 0.7163, 0.475], ["Pb", "2i", 0.3992, 0.0598, 0.8668], ["O", "2i", 0.0568, 0.2176, 0.9857], ["O", "2i", 0.191, 0.5984, 0.3489], ["O", "2i", 0.3369, 0.4801, 0.6306], ["O", "2i", 0.4983, 0.7992, 0.0072]], "relaxed_in": "r²SCAN", "before_relaxation": {"source": "a calculated one from the Materials Project", "space_group": "P-1", "cell": {"a": 7.327, "b": 7.511, "c": 9.976, "alpha": 84.72, "beta": 69.93, "gamma": 61.17}, "sites": [["K", "2i", 0.0667, 0.4518, 0.1682], ["K", "2i", 0.0785, 0.9281, 0.1736], ["K", "2i", 0.2352, 0.273, 0.4943], ["K", "2i", 0.3963, 0.5685, 0.8619], ["Pb", "2i", 0.2976, 0.7178, 0.4746], ["Pb", "2i", 0.4004, 0.0609, 0.8662], ["O", "2i", 0.057, 0.2176, 0.9849], ["O", "2i", 0.1896, 0.6004, 0.349], ["O", "2i", 0.3361, 0.481, 0.6311], ["O", "2i", 0.4992, 0.7978, 0.0064]]}}, "values": {"formation_energy_eV_per_atom": -1.412, "energy_above_hull_meV_per_atom": 0, "cohesive_energy_eV_per_atom": 3.45, "band_gap_eV": 2.22, "gap_is_direct": true, "least_direct_gap_eV": 2.22, "density_g_per_cm3": 4.69, "volume_Å3_per_atom": 22.5, "magnetic_order": "none", "formation_energy_with_spin_orbit_eV_per_atom": -1.38, "band_gap_with_spin_orbit_eV": 2.19, "least_direct_gap_with_spin_orbit_eV": 2.19, "dimensions_of_bonding": 3, "is_polar": false, "nearest_neighbours_Å": {"Pb–O": 2.11, "K–O": 2.65}, "neighbours": {"K1": "5 O at 2.68 to 2.78 Å [distorted KO₅ square pyramid]", "K2": "4 O at 2.66 to 2.84 Å [KO₄, all to one side, with angles of 76 to 169°]", "K3": "3 O (1 at 2.65 and 2 at 2.67 Å) [KO₃, with angles of 75, 99 and 102°]", "K4": "5 O at 2.67 to 2.85 Å [distorted KO₅ square pyramid]", "Pb1 and Pb2": "3 O at 2.11 to 2.27 Å [PbO₃ trigonal pyramid]", "O1 and O2": "1 Pb at 2.11 to 2.12 Å and 5 K at 2.67 to 2.84 Å", "O3": "2 Pb at 2.23 and 2.24 Å (96° apart) and 3 K (1 at 2.65, 1 at 2.67 and 1 at 2.77 Å)", "O4": "2 Pb at 2.22 and 2.27 Å (95° apart) and 4 K at 2.66 to 2.85 Å"}, "shortest_distances_of_other_pairs_Å": {"Pb–Pb": 3.31, "K–K": 3.44, "K–Pb": 3.52}, "lowest_mixture_of_other_formulas": [{"formula": "K6Pb2O5", "space_group": "P-1", "share_of_atoms": 0.65, "formation_energy_eV_per_atom": -1.393, "structure_is_from": "the Materials Project"}, {"formula": "K2Pb2O3", "space_group": "I2_13", "share_of_atoms": 0.35, "formation_energy_eV_per_atom": -1.42, "structure_is_from": "the Materials Project"}], "energy_above_that_mixture_meV_per_atom": -9}, "notes_on_the_results": {"notes": ["Through its 3 O, each Pb shares an edge with 1 Pb. That count leaves out K.", "The relaxed crystal is itself among the listed phases, one from the Materials Project, and the Materials Project or the COD lists a sample in its space group.", "No moments survive from a start with parallel spins.", "The band gap is direct, at the zone-boundary point k = (0.5, 0.5, 0.5). Here k is in the reciprocal axes of the conventional cell."]}, "run_times": {"relaxation_and_ground_state": ["The learned potential PET-MAD, first guess at the structure, which DFT may not use (20 atoms): 14 s on 4 vCPUs (AMD EPYC).", "r²SCAN single point, 2 runs (20 atoms): 16 s (3×3×3 k-mesh, spin-polarised) and 17 s (100 k-points) on 16 vCPUs (AMD EPYC).", "r²SCAN single point (20 atoms, 18 k-points): 11 s on 4 vCPUs (AMD EPYC).", "r²SCAN relaxation (20 atoms, 3×3×3 k-mesh, 5 steps): 12 s on 16 vCPUs (AMD EPYC).", "r²SCAN single point with band energies (20 atoms, 24 k-points, bands at 91 k-points): 17 s on 16 vCPUs (AMD EPYC).", "r²SCAN single point with band energies (20 atoms, 24 k-points, bands at 7 k-points): 17 s on 4 vCPUs (AMD EPYC).", "r²SCAN+SOC single point with band energies (20 atoms, 18 k-points, bands at 12 k-points): 19 s on 16 vCPUs (AMD EPYC).", "Together these used 24 vCPU-minutes."]}}